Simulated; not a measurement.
{"formula": "BiVO4", "space_group": "I4_1/a", "property": "relaxed structure and ground state", "method": {"name": "B3LYP", "program": "dft", "in_general": "The crystal is relaxed with density functional theory in a plane-wave PAW code, using B3LYP, a hybrid functional that was fitted to molecules, with a fifth of exact exchange, with spin. DFT starts from a learned potential's guess (PET-MAD or PET-OMat) where that lies near the starting structure, and from the starting structure too where the guess goes far. A few collinear magnetic orders are tried wherever a moment survives, and the relaxation keeps the starting symmetry unless such an order lowers it. All this is at 0 K, for perfectly ordered crystals, without zero-point energy, spin–orbit coupling, a Hubbard U or long-range dispersion forces. Here r²SCAN relaxes each crystal first and searches its magnetic orders. B3LYP then relaxes it again on a coarser k-mesh, and its energy is corrected to the usual mesh by the change that r²SCAN shows between the two. In HSE06, where we tested it, that leaves an error of about 2 meV per atom in an insulator, and up to 20 in a metal. Where both functionals give a crystal no moments and a gap of over 0.15 eV, and r²SCAN shows that the coarser mesh displaces its structure, that is corrected in the same way.", "caveats": ["Spin–orbit coupling, which is left out, may narrow this gap. In our tests on 266 insulators with bismuth, pooled over methods from PBE and r²SCAN to hybrids and G₀W₀, it took 0.45 eV off the gap in the median, and up to 1.7."]}, "values": {"volume_Å3_per_atom": 13.07, "density_g_per_cm3": 6.86, "band_gap_eV": 3.82, "least_direct_gap_eV": 3.88, "magnetic_order": "none"}, "structure": {"origin_choice": 2, "cell": {"a": 5.16, "c": 11.781}, "sites": [["Bi", "4a", 0, 0.25, 0.125], ["V", "4b", 0, 0.25, 0.625], ["O", "16f", 0.1366, -0.002, 0.2977]], "relaxed_in": "B3LYP", "starting_structure": "a calculated one from the Materials Project", "before_relaxation": {"space_group": "I4_1/a", "origin_choice": 2, "cell": {"a": 5.122, "c": 11.592}, "sites": [["Bi", "4a", 0, 0.25, 0.125], ["V", "4b", 0, 0.25, 0.625], ["O", "16f", 0.141, 0, 0.2959]]}}, "measured": ["Measured at 295 K, in space group C2/c: a = 7.247 Å, b = 11.697 Å, c = 5.090 Å and β = 134.22° (Sleight et al., Materials Research Bulletin, 1979; COD 9013437). The relaxed volume is 1.4% larger. The relaxed crystal is more symmetric than the measured one: its cell's shape differs by strains of up to 1.2%, and its atoms are displaced by up to 0.10 Å."], "notes_on_the_results": {"notes": ["Relaxed BiVO₄: space group I4_1/a, 12 atoms in the primitive cell, 13.07 Å³ per atom, 6.86 g/cm³", "Neighbours: Bi has 8 O (4 at 2.46 and 4 at 2.52 Å) [BiO₈ triangular dodecahedron]. V has 4 O at 1.72 Å [VO₄ tetrahedron, angles 106 to 116°]. O has 1 V at 1.72 Å and 2 Bi at 2.46 and 2.52 Å. The shortest Bi–V distance is 3.65 Å, Bi–Bi 3.92 Å and V–V 3.92 Å.", "Formation energy: −2.082 eV per atom, from rhombohedral Bi (space group R-3m), bcc V (space group Im-3m) and O₂ molecules.", "Magnetism: no moments.", "r²SCAN had relaxed the crystal to 12.70 Å³ per atom.", "Band gap (B3LYP): 3.82 eV, indirect, from a point near k = (0.29, 0.37, 0) to a point near k = (0.09, 0.49, 0). At their nearest, the two edges' k-points lie 0.29 Å⁻¹ apart. The least direct gap is 3.88 eV, at a point near k = (0.1, 0.46, 0). Spin–orbit coupling, which is left out, may narrow this gap. In our tests on 266 insulators with bismuth, pooled over methods from PBE and r²SCAN to hybrids and G₀W₀, it took 0.45 eV off the gap in the median, and up to 1.7. On this structure r²SCAN's gap is 2.58 eV, and its least direct gap is 2.64 eV. Here k is in the reciprocal axes of the conventional cell."]}, "run_times": {"this_calculation": ["The learned potential PET-OMat, first guess at the structure, which DFT may not use (12 atoms): 10 s on 4 vCPUs (AMD EPYC).", "r²SCAN single point, 4 runs (12 atoms): from 9 s (32 k-points) to 16 s (245 k-points) on 4 vCPUs, summing to 47 s.", "r²SCAN relaxation (12 atoms, 75 k-points, 6 steps): 12 s on 4 vCPUs (AMD EPYC).", "B3LYP relaxation (12 atoms, 32 k-points, 6 steps): 20 s on 16 vCPUs (AMD EPYC).", "r²SCAN single point with band energies, 3 runs (12 atoms, 75 k-points): from 15 s (bands at 81 k-points) to 16 s (bands at 60 k-points) on 4 vCPUs (AMD EPYC), summing to 46 s.", "B3LYP single point with band energies (12 atoms, 75 k-points, bands at 5 k-points): 22 s on 16 vCPUs (Intel Xeon).", "Together these used 19 vCPU-minutes."]}}